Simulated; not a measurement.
{"formula": "Zn5TeSe4", "space_group": "R3m", "property": "lattice thermal conductivity", "of": {"temperature_K": 600}, "method": {"name": "the phonons' Boltzmann equation with three-phonon, four-phonon and isotope scattering, and wave-like tunnelling between branches, on forces from r²SCAN", "program": "The DFT code, phono3py 4.13 and FourPhonon 1.3, with our own scripts for the force constants", "known_error": "In our tests near 300 K, some in PBEsol, crystals that were too anharmonic for this method or had imaginary modes came out at 0.3 to 4 times the measured value."}, "notes": ["Te and Se are ordered here on sites with like surroundings, over which a real sample may mix them at random. The conductivity is the ordered model's. Scattering by disorder is left out, so the disordered alloy's may be several times lower, above all where it mixes unlike masses.", "An element's sites are numbered in the order in which the structure lists them.", "Wavevectors q are in the reciprocal axes of the conventional cell.", "The values leave out spin–orbit coupling.", "The remaining notes are on the crystal's structure and ground state.", "With spin–orbit coupling a gap in r²SCAN is usually too narrow, so it needn't be nearer the real one than the gap without."], "caution": "Some of these results are doubtful; see the notes after them.", "values": {"conductivity_W_per_m_K": null}, "structure": {"cell": {"a": 4.072, "c": 49.845}, "sites": [["Zn", "3a", 0, 0, 0], ["Zn", "3a", 0, 0, 0.1946], ["Zn", "3a", 0, 0, 0.398], ["Zn", "3a", 0, 0, 0.593], ["Zn", "3a", 0, 0, 0.7963], ["Te", "3a", 0, 0, 0.6459], ["Se", "3a", 0, 0, 0.049], ["Se", "3a", 0, 0, 0.2439], ["Se", "3a", 0, 0, 0.4473], ["Se", "3a", 0, 0, 0.8456]], "relaxed_in": "r²SCAN", "starting_structure": "a calculated one from the Alexandria database"}, "ground_state": {"method": "r²SCAN", "program": "dft", "energy_above_hull_meV_per_atom": 20, "magnetic_order": "none"}, "notes_on_the_results": {"notes": ["The conductivity isn't settled, since in displacements as large as thermal motion's at 600 K the cubic forces are 30.8% of the harmonic ones, and we trust force constants of the lattice at rest only up to 30%. Its phonons' widths are on average 2.7% of their frequencies. The fitted force constants give no imaginary phonon.", "The solution itself came to 5.01 W/(m K), as a mean over directions. That and the figures below may be far off, and count as no values. In our tests, crystals that were too anharmonic mostly came out at 0.4 to 0.9 times their measured conductivities, but CuI at 4 times. The force constants were fitted to the forces in 142 randomly displaced supercells, with Born charges found by perturbation theory with r²SCAN.", "By direction, the solution came to 5.49 W/(m K) in the plane of a and b, and 4.04 along c.", "The heat capacity is 1.71 MJ/(m³ K). In displacements as large as classical thermal motion's, the cubic forces are 31% of the harmonic ones. The strongest bonds set that figure, which says little of a loosely held atom. Over all the modes, most of which carry little heat, the phonons' widths are on average 2.7% of their frequencies, and would be 1.2% without four-phonon scattering. Four-phonon collisions make 25% of the scattering of those that carry the heat.", "Half of the heat is carried by phonons below 42 cm⁻¹, and nine tenths below 93, in a spectrum that reaches 243. Half is carried by free paths of over 50 nm, in modes that hold 1.3% of the heat capacity. Half is carried by phonons that are faster than 2.2 km/s, and half by those that live longer than 20 ps. These medians follow whichever modes still carry the heat, so more scattering can raise them.", "By frequency, in steps of 20 cm⁻¹ from zero, the shares of the heat are 12, 35, 22, 15, 8 and 3%, with 5% above 120. By branch, counted from the lowest at each wavevector, the first 6 carry 22, 19, 12, 6, 7 and 5%, and the other 24 together 28%.", "These are the 8 modes with the largest shares of the heat on this mesh of 867 wavevectors, each with its number of equivalent wavevectors, its frequency, speed and lifetime, and their joint share: branch 3 at q = (1/17, 0, 0), ×6, 25 cm⁻¹, 4.6 km/s, 59 ps, 4.9%; branch 2 at q = (1/17, 0, 0), ×6, 14 cm⁻¹, 2.5 km/s, 160 ps, 3.7%; branch 1 at q = (1/17, 0, 0), ×6, 12 cm⁻¹, 2.2 km/s, 180 ps, 3.6%; branch 5 at q = (0, 1/17, 1), ×6, 38 cm⁻¹, 4.2 km/s, 29 ps, 2.1%; branch 1 at q = (1/17, 1/17, 1), ×12, 27 cm⁻¹, 2.5 km/s, 51 ps, 2.1%; branch 2 at q = (1/17, 1/17, 1), ×12, 28 cm⁻¹, 2.6 km/s, 40 ps, 1.7%; branch 5 at q = (0, 0, 1), a wave that triples the cell, ×2, 31 cm⁻¹, 4.6 km/s, 42 ps, 1.7%; branch 1 at q = (0, 1/17, 1), ×6, 16 cm⁻¹, 1.8 km/s, 120 ps, 1.6%. The modes nearest Γ also stand for the longer waves that the mesh misses, so their shares, and those of the lowest frequencies, depend on the mesh. The four-phonon rates are sampled at random, so the lifetime and share of a mode that is scattered mostly that way can be far off.", "It would be 40% higher without four-phonon scattering, 2% higher with one isotope of each element, and 2% lower by relaxation times, which treat every collision as resisting the flow. Tunnelling between modes gives 4% of it, or 0.19 W/(m K), which is left out of the shares of the heat above. Our own correction for the longest sound waves, which phono3py's mesh samples poorly, gives 10% of the conductivity. In grains of 100 nm, whose walls scatter every phonon, it is 3.17 W/(m K), or 63% as much. Of the heat in those grains, tunnelling aside, half is carried below 55 cm⁻¹ and nine tenths below 109, and the lowest three branches carry 40%. With the bulk crystal's tunnelling, the conductivity within such a grain is 3.59 W/(m K) along a, 3.59 along b and 2.33 along c. Tunnelling isn't calculated again for the mean values without four-phonon scattering, with one isotope of each element and in grains, but is held at 0.19 W/(m K).", "By the fitted force constants, the lowest optical mode at Γ is 35 cm⁻¹, moving the atoms mostly perpendicular to c, with 42% of its kinetic energy on Zn (19% on Zn1 and 13% on Zn2), 34% on Te and 25% on Se (15% on Se4); and the lowest mode of the waves that double the cell, at q = (0, 0, 3/2), is 20 cm⁻¹, moving the atoms mostly perpendicular to c, with 40% of its kinetic energy on Zn (17% on Zn1 and 14% on Zn3), 32% on Te and 28% on Se (17% on Se1). Under 40 cm⁻¹ the fit can be off by tens of cm⁻¹, and can hide a weak instability.", "A separate calculation of its harmonic spectrum, by frozen waves, found no imaginary mode at its own wavevectors.", "The remaining notes are on the crystal's structure and ground state.", "Without spin–orbit coupling, a narrow gap in r²SCAN of a compound of Sb, Te, Hg or Tl can be too wide as well as too narrow."]}, "run_times": {"this_property": ["Drawing of randomly displaced supercells: 2 s on 4 vCPUs (AMD EPYC).", "r²SCAN single point, 114 runs: from 18 s (30 atoms, 8 k-points) to 56 s (50 atoms, 4 k-points) on 4 vCPUs (AMD EPYC), summing to 66 min.", "r²SCAN single point, 32 runs: from 8 s (40 atoms, 8 k-points) to 48 s (50 atoms, 24 k-points) on 16 vCPUs (AMD EPYC), summing to 9.9 min.", "r²SCAN DFPT permittivity and Born charges with their ground state (10 atoms, 121 k-points, 289-point k-mesh for the density and further k-points of its own for the field's response): 61 s on 16 vCPUs (AMD EPYC).", "phono3py and FourPhonon, phonon Boltzmann transport with three-phonon scattering and randomly sampled four-phonon processes, after a fit of force constants to given forces (10 atoms, 867 three-phonon q-points): 2.7 min on 16 vCPUs (Intel Xeon).", "Together these used 8.0 vCPU-hours."]}}